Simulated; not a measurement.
{"formula": "Cs3MnBr7", "space_group": "P4/mbm", "property": "magnetic ground state among collinear orders", "method": {"name": "r²SCAN+U+rVV10 (U = 1.7 eV on Mn)", "program": "dft", "known_error": "On oxides and halides with a U in our tests, it told rightly whether a magnet has a net moment or is an antiferromagnet in 158 of 184, missed measured ordered moments by 0.3 μB on average, and gave an order to 10 of 11 that really have none. Its competing phases and elements may have used any of our builds. Put on one zero, their energies agreed within 0.13 meV per atom in nine of ten, but about one magnetic run in fifty ended in another state."}, "notes": ["The moments are spins alone, and a site's is that within a sphere whose radius is about 0.4 of its atom's shortest bond.", "A label such as Br2 counts that element's sites, in the structure's order.", "In our tests on five chlorides and bromides, the gap in r²SCAN with a U was up to 1.5 eV too narrow."], "caution": "Some of these results are doubtful; see the notes after them.", "values": {"magnetic_order": "ferromagnetic", "kind_of_order_is_decided_in_this_method": true, "net_moment_μB_per_formula_unit": 3.0, "magnetisation_T": 0.088, "site_moments_μB": {"Mn": 3.55, "Br2": -0.09, "Br3": -0.09}, "list_of_orders": [{"order": "parallel spins", "energy_meV_per_magnetic_atom": 0}, {"order": "spins opposed in none of the Mn–Mn pairs at 7.28 Å and all at 7.45 Å", "energy_meV_per_magnetic_atom": 2.0}, {"order": "spins opposed in 1/4 of the Mn–Mn pairs at 7.28 Å and all at 7.45 Å", "energy_meV_per_magnetic_atom": 5.7}, {"order": "spins opposed in half of the Mn–Mn pairs at 7.28 Å and all at 7.45 Å", "energy_meV_per_magnetic_atom": 9.7}, {"order": "spins opposed in all of the Mn–Mn pairs at 7.28 Å and all at 7.45 Å", "energy_meV_per_magnetic_atom": 19.1}]}, "structure": {"cell": {"a": 10.298, "c": 7.451}, "sites": [["Cs", "2a", 0, 0, 0], ["Cs", "4h", 0.1763, 0.6763, 0.5], ["Mn", "2d", 0, 0.5, 0], ["Br", "2b", 0, 0, 0.5], ["Br", "4g", 0.1698, 0.6698, 0], ["Br", "8k", 0.3806, 0.8806, 0.2358]], "relaxed_in": "r²SCAN+U+rVV10 (U = 1.7 eV on Mn)", "starting_structure": "a calculated one from the Alexandria database"}, "ground_state": {"method": "r²SCAN+U+rVV10", "program": "dft", "energy_above_hull_meV_per_atom": 67}, "notes_on_the_results": {"notes": ["By their coarse meshes of k-points, the list's energies can be several meV off.", "This is the lowest state found from seven collinear starts. The list's distances and energies, per Mn, are from rougher runs with fewer k-points, on the structure relaxed from parallel spins. With the full k-points, and relaxed only where that promised a gain, the best other state lies 2.1 meV per Mn higher. The list leaves out further states, from +10.5 up.", "The electrons with a U may settle in several states, and this is the lowest that a search found in this cell."]}}